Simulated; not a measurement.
{"formula": "HoVO4", "space_group": "I4_1/amd", "property": "lattice thermal conductivity", "of": {"temperature_K": 300}, "method": {"name": "the phonons' Boltzmann equation with three-phonon, four-phonon and isotope scattering, and wave-like tunnelling between branches, on forces from r²SCAN", "program": "Our DFT code, phono3py 4.13 and FourPhonon 1.3, with our own scripts for the force constants", "known_error": "In our test of r²SCAN near 300 K on 44 crystals that are bonded in three dimensions, it lay typically 13% above single crystals' measured values and 50% above polycrystals', and one in ten was off by a factor of 2."}, "notes": ["The conductivity is a mean over directions, for the perfect lattice as it is at 0 K, whether or not that survives to this temperature.", "The force constants were fitted to the forces in 76 randomly displaced supercells, with Born charges found by perturbation theory in our DFT code with r²SCAN.", "The strongest bonds set the cubic forces' share, which says little of a loosely held atom.", "The carriers' medians are weighted by the heat that each mode carries, and that of the free path needn't be the product of the other two. These medians follow whichever modes still carry the heat, so more scattering can raise them.", "Branches are counted from the lowest at each wavevector.", "The phonons' mesh has 686 wavevectors, and a listed mode's share of the heat is that of all its equivalent wavevectors together. The modes nearest Γ also stand for the longer waves that the mesh misses, so their shares, and those of the lowest frequencies, depend on the mesh.", "Tunnelling between branches is in the conductivity, and is left out of the shares of the heat and of the medians.", "The 4f levels of Ho, which scatter phonons and hold heat in a real crystal, are left out.", "Wavevectors q are in the reciprocal axes of the conventional cell.", "Our tests of these vibrations against measurement had no crystal with a partly filled 4f shell in the core.", "The remaining notes are on the crystal's structure and ground state.", "Ho is calculated as trivalent, with its 4f electrons held in the core, so their moment and levels are left out. Its PAW file is pslibrary's, regenerated with an added f projector that was set by agreement with VASP.", "The gap in r²SCAN is usually too narrow, but the 4f levels that are left out, above all Pr's and Tb's, can really lie inside a wide gap, and make the real one narrower still."], "caution": "The crystal's structure or ground state is in some doubt; see the notes after the results.", "structure": {"origin_choice": 2, "cell": {"a": 7.09, "c": 6.25}, "sites": [["Ho", "4a", 0, 0.75, 0.125], ["V", "4b", 0, 0.25, 0.375], ["O", "16h", 0, 0.0653, 0.2001]], "relaxed_in": "r²SCAN", "starting_structure": "a measured one from the Crystallography Open Database"}, "values": {"conductivity_W_per_m_K": 8.1, "conductivity_by_axis_W_per_m_K": {"a": 7.5, "b": 7.5, "c": 9.4}, "isotopically_pure_conductivity_W_per_m_K": 8.1, "conductivity_in_100_nm_grains_W_per_m_K": 5.5, "conductivity_by_axis_within_one_100_nm_grain_W_per_m_K": {"a": 5.0, "b": 5.0, "c": 6.6}, "frequency_below_which_heat_is_carried_in_100_nm_grains_cm-1": {"50%": 78, "90%": 295}, "percent_of_heat_by_the_lowest_three_branches_in_100_nm_grains": 69, "lattice_thermal_diffusivity_mm2_per_s": 3.5, "isochoric_heat_capacity_MJ_per_m3_K": 2.35, "heat_carriers": {"median_free_path_nm": 35, "median_speed_km_per_s": 3.0, "median_lifetime_ps": 11, "percent_of_heat_capacity_that_carries_half_the_heat": 1.4}, "frequency_below_which_heat_is_carried_cm-1": {"50%": 66, "90%": 176}, "percent_of_heat_by_frequency_cm-1": {"0 to 50": 31, "50 to 100": 46, "100 to 150": 11, "150 to 200": 4, "200 to 250": 1, "250 to 300": 1, "300 to 350": 3, "over 350": 4}, "percent_of_heat_by_branch": {"1": 34, "2": 25, "3": 19, "4": 1, "5": 3, "6": 4, "7 to 36": 14}, "modes_that_carry_the_most_heat": [{"branch": 3, "at": "q = (1/7, 0, 1/7)", "equivalent_wavevectors": 8, "frequency_cm-1": 66, "speed_km_per_s": 6.3, "lifetime_ps": 15, "percent_of_heat": 3.8}, {"branch": 1, "at": "q = (1/7, 0, 0)", "equivalent_wavevectors": 4, "frequency_cm-1": 12, "speed_km_per_s": 1.8, "lifetime_ps": 350, "percent_of_heat": 3.7}, {"branch": 3, "at": "q = (1/7, 0, 0)", "equivalent_wavevectors": 4, "frequency_cm-1": 44, "speed_km_per_s": 6.3, "lifetime_ps": 25, "percent_of_heat": 3.3}, {"branch": 3, "at": "q = (1/7, 1/7, 1/7)", "equivalent_wavevectors": 8, "frequency_cm-1": 72, "speed_km_per_s": 5.9, "lifetime_ps": 14, "percent_of_heat": 2.7}, {"branch": 1, "at": "q = (1/7, 0, 1/7)", "equivalent_wavevectors": 8, "frequency_cm-1": 26, "speed_km_per_s": 2.7, "lifetime_ps": 56, "percent_of_heat": 2.5}, {"branch": 2, "at": "q = (1/7, 0, 0)", "equivalent_wavevectors": 4, "frequency_cm-1": 19, "speed_km_per_s": 2.9, "lifetime_ps": 84, "percent_of_heat": 2.4}, {"branch": 2, "at": "q = (1/7, 0, 1/7)", "equivalent_wavevectors": 8, "frequency_cm-1": 41, "speed_km_per_s": 4.1, "lifetime_ps": 22, "percent_of_heat": 2.3}, {"branch": 2, "at": "q = (2/7, 1/7, 0)", "equivalent_wavevectors": 8, "frequency_cm-1": 47, "speed_km_per_s": 5.0, "lifetime_ps": 18, "percent_of_heat": 2.2}], "heat_capacity_weighted_anharmonic_linewidth_percent_of_frequency": 2.1, "cubic_forces_at_classical_thermal_displacements_percent_of_harmonic": 14, "four_phonon_percent_of_heat_carrying_phonons_scattering": 6, "tunnelling_percent_of_conductivity": 4}, "ground_state": {"method": "r²SCAN", "program": "our DFT code", "energy_above_hull_meV_per_atom": 0, "magnetic_order_without_4f_moments": "none"}, "notes_on_the_results": {"notes": ["The conductivity would be 7% higher without four-phonon scattering, and 1% higher in the relaxation-time approximation.", "Our own correction for the longest sound waves, which phono3py's mesh samples poorly, gives 11% of the conductivity.", "The grains' walls are taken to scatter every phonon. The conductivity in grains includes 0.36 W/(m K) of tunnelling, which was calculated again with the walls' scattering added to the modes' widths. The values by axis within one grain include tunnelling.", "Tunnelling isn't calculated again for the mean values without four-phonon scattering and with one isotope of each element, but is held at 0.36 W/(m K).", "By the fitted force constants, the lowest optical mode at Γ is 92 cm⁻¹, moving the atoms mostly perpendicular to c, with 100% of its kinetic energy on O; and the lowest mode of the waves that double the cell, at the zone-boundary point q = (0, 0, 1), is 52 cm⁻¹, moving the atoms mostly perpendicular to c, with 65% of its kinetic energy on Ho, 18% on O and 17% on V. A mode can be low because its atoms are heavy, so these shares needn't show which atom is held most loosely.", "A separate calculation of its harmonic spectrum, by frozen waves, found no imaginary mode at its own wavevectors.", "The remaining notes are on the crystal's structure and ground state.", "Only estimates put some other structures of this formula higher, so one may still be lower. They rest partly on a stored DFT result in our DFT code's r²SCAN+rVV10, shifted by a fit to the scale of our DFT code's r²SCAN, and partly on structures that a learned potential relaxed, and DFT didn't."]}, "run_times": {"this_property": ["Drawing of randomly displaced supercells: 1 s on 4 vCPUs (Intel Xeon).", "Our DFT code, r²SCAN single point, 38 runs: from 17 s (36 atoms, 2×2×2 k-mesh) to 31 s (48 atoms, 2×2×2 k-mesh) on 4 vCPUs (AMD EPYC), summing to 16 min.", "Our DFT code, r²SCAN single point, 42 runs: from 9 s (48 atoms, 12 k-points) to 22 s (60 atoms, 9 k-points) on 16 vCPUs, summing to 9.4 min.", "Our DFT code, r²SCAN DFPT permittivity and Born charges with their ground state (12 atoms, 4×4×4 k-mesh): 1.7 min on 4 vCPUs (AMD EPYC).", "phono3py and FourPhonon, phonon Boltzmann transport with three-phonon scattering and randomly sampled four-phonon processes, after a fit of force constants to given forces (12 atoms, 686 three-phonon q-points): 3.6 min on 16 vCPUs (AMD EPYC).", "Together these used 4.6 vCPU-hours."]}}